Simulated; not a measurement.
{"formula": "Li3V(HPO4)(PO4)(OH)", "space_group": "C2/m", "property": "magnetic ground state among collinear orders", "method": {"name": "r²SCAN+U (U = 1 eV on V)", "program": "dft", "known_error": "On oxides and halides with a U in our tests, it told rightly whether a magnet has a net moment or is an antiferromagnet in 158 of 184, missed measured ordered moments by 0.3 μB on average, and gave an order to 10 of 11 that really have none. Its competing phases and elements may have used any of our builds. Put on one zero, their energies agreed within 0.13 meV per atom in nine of ten, but about one magnetic run in fifty ended in another state."}, "notes": ["The moments are spins alone, and a site's is that within a sphere whose radius is about 0.4 of its atom's shortest bond.", "In our tests on oxides, the gap in r²SCAN with a U missed measured ones by 0.5 eV on average, and was about as often too wide as too narrow."], "caution": "Some of these results are doubtful; see the notes after them.", "values": {"magnetic_order": "ferromagnetic", "kind_of_order_is_decided_in_this_method": false, "net_moment_μB_per_formula_unit": 2.0, "magnetisation_T": 0.14, "site_moments_μB": {"V": 1.55}, "list_of_orders": [{"order": "parallel spins", "energy_meV_per_magnetic_atom": 0}, {"order": "spins opposed in none of the V–V pairs at 3.56 Å, none at 6.67 Å and all at 7.17 Å", "energy_meV_per_magnetic_atom": 0.0}, {"order": "spins opposed in none of the V–V pairs at 3.56 Å, all at 6.67 Å and all at 7.17 Å", "energy_meV_per_magnetic_atom": 0.0}, {"order": "spins opposed in none of the V–V pairs at 3.56 Å, all at 6.67 Å and none at 7.17 Å", "energy_meV_per_magnetic_atom": 0.0}, {"order": "spins opposed in all of the V–V pairs at 3.56 Å, all at 6.67 Å and all at 7.17 Å", "energy_meV_per_magnetic_atom": 7.7}]}, "structure": {"cell": {"a": 14.339, "b": 7.128, "c": 6.667, "beta": 94.2}, "sites": [["Li", "4e", 0.25, 0.25, 0], ["Li", "4h", 0, 0.2313, 0.5], ["Li", "4i", 0.3776, 0, 0.8001], ["V", "4f", 0.25, 0.25, 0.5], ["H", "4i", 0.0518, 0, 0.8616], ["H", "4i", 0.1926, 0, 0.7269], ["P", "4i", 0.1224, 0, 0.1869], ["P", "4i", 0.3949, 0, 0.2657], ["O", "4i", 0.0292, 0, 0.2823], ["O", "4i", 0.114, 0, 0.95], ["O", "4i", 0.2402, 0, 0.6307], ["O", "4i", 0.3365, 0, 0.0633], ["O", "4i", 0.4997, 0, 0.2566], ["O", "8j", 0.1303, 0.322, 0.6108], ["O", "8j", 0.1786, 0.1786, 0.2393]], "relaxed_in": "r²SCAN+U (U = 1 eV on V)", "starting_structure": "a calculated one from the Materials Project"}, "ground_state": {"method": "r²SCAN+U", "program": "dft", "energy_above_hull_meV_per_atom": 35}, "notes_on_the_results": {"notes": ["By their coarse meshes of k-points, the list's energies can be several meV off.", "The magnetic order is undecided, since the lowest states are too close to rank with confidence. One of them has opposed spins and no net moment, and the values are for another.", "This is the lowest state found from 12 collinear starts. The list's distances and energies, per V, are from rougher runs with fewer k-points, on the structure relaxed from parallel spins. With the full k-points, and relaxed only where that promised a gain, the best other state lies within 0.1 meV per V of it. The list leaves out further states, from +3.8 up.", "The electrons with a U may settle in several states, and this is the lowest that a search found in this cell."]}}